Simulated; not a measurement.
{"property": "capture of carriers at a defect's level", "host": "silicon", "formula": "Si", "space_group": "Fd-3m", "defect": "Re on a site of Si", "symbol": "Re_Si", "level": "(0/-1)", "series": ["Capture at the levels of Re_Si in silicon", "Capture at the (0/-1) level of Re_Si in silicon, alone and with a neighbouring defect", "Capture at the (0/-1) level of defects on a site of Si in silicon", "Capture at the (0/-1) level of Re on a group-IV site, in several hosts"], "method": "Every value is calculated by DFT, and not measured, in our plane-wave PAW DFT code. Each is under its method's name: the screened hybrid HSE06; DD-r²SCAN, which is r²SCAN with a share of 1/ε∞ = 0.089 of unscreened exact exchange; the middle-range hybrid HISS; or plain r²SCAN, whose gap is too narrow. The cell has 216 sites, on r²SCAN's lattice, with a shifted 2×2×2 k-mesh and smooth cutoffs centred on 330 eV (HSE06 and HISS) and 420 eV (DD-r²SCAN and r²SCAN). Each charge's start came from a search of many sites, shapes and spins in r²SCAN and HSE06. HSE06 relaxed those starts. To find two states that a downhill path joins, one charge's structure is then given the other charge and relaxed. Each method relaxed both states at those spins, and followed each along the line through the minima, with closed shells kept unpolarised. Lower electronic states were searched for at both minima's structures, and not at the other points. The points take a looser SCF tolerance than the default, which moved a test's energy by under 0.2 meV. Where the carrier leaves its orbital on the defect, the difference of the two curves is extended as a straight line. Levels have Kumagai and Oba's correction (Phys. Rev. B 89, 195205), and count from that method's own band edges. Cross-sections follow Alkauskas, Yan and Van de Walle (Phys. Rev. B 90, 075202), on each method's anharmonic curves. All take HSE06's electron–phonon coupling with the bands within 26 meV of the edge, uncorrected for the cell's charge, and a point charge's Sommerfeld factor at HSE06's harmonic mean mass. That analysis is by our own code. There is no spin–orbit coupling, dispersion term, vibrational entropy or narrowing of the gap by vibrations.", "lab_check": {"result": "This kind missed most of the marks that were set before it was compared with measurements. Only its levels passed. The figures are HSE06's, mostly for Si, Ge and GaN, and no gate oxide or silicon nitride was checked.", "levels": "Passed in HSE06 and DD-r²SCAN, and missed in the other two. 55 of 57 were found, and missed by 0.13 eV on average (10% of the gap), and by up to 0.67. DD-r²SCAN's missed by 0.13, HISS's by 0.18 and r²SCAN's by 0.28. Differences within a host missed by 0.14 eV, which is 90% of their mean size, though those over 0.2 eV had the right sign in 93% of pairs. The only three in oxides (Ga₂O₃ and ZnO) were all about 0.4 eV too shallow (34 to 71% of their depth). HSE06's gaps of GaN and AlN are 8% too narrow, and the other hybrids' 5 to 16% too wide. Oxides' gaps may be further off.", "relaxation_energies": "Missed. 20 were too large by 0.17 eV on average (53% of the measured mean), as an offset and not a factor, and the other hybrids' were larger still. In GaN about 0.07 eV of that comes from how the measured ones are defined. Changes within a host were good to 28%, and those over 0.1 eV had the right sign in 96% of pairs. Ten phonon energies were 37% too low, largely as they leave out the ions beyond the cell.", "light": "Missed. All 16 energies were too low, by 0.45 eV on average (17%; DD-r²SCAN's missed by 12% and HISS's by 11%) and by up to 1.3 in ZnO, though changes over 0.2 eV within a host all had the right sign. Ten widths in GaN were within 11% on average, but their order was unreliable.", "cross_sections": "Missed badly. 30 of 44 got a value. The 16 that release under three times their relaxation energy were off by a median factor of 10, and by up to 10⁵. The other 14 were off by a median factor of about 6,000, and by up to 10¹⁰ or more, nearly all too low, as were all 7 at attractive centres.", "barriers": "Missed. The cross-sections' own had a value for only 11, which missed by 0.02 eV on average, or as much as their size. Of the 16 classical barriers on the curves, 8 were under 0.1 eV, and the rest were 0.12 to 2.3 eV. So a high barrier or a small cross-section here doesn't show that the real capture is slow."}, "known_error": "A random sample, of 69 levels of 25 defects, was repeated in HSE06 in a cell about twice as large, at one k-point. In gaps over 2 eV the levels moved by 0.3% of the gap on average, the relaxation energies by 1.5% of their mean and the barriers by 5% of theirs. In narrower gaps those were 1.3%, 7% and 27%, the last mostly in a few cases. Cross-sections typically moved under twofold, but at worst by over 10⁵ (in Ge). By the later, fuller set of those repeats, about one in nine distances between the minima, and one in seven Huang–Rhys factors, moved by 10% or more. Searching 26 crossings in all coordinates changed their barriers by about 20% of their mean, and lowered 5 by over 0.1 eV. In a small cell, VASP's HSE06 repeated 172 sums of the two relaxation energies to 0.3% of their mean in the wider gaps, and to 0.5% in the narrower. In one more it ended in another electronic state, and was 55% higher. A barrier that rests on an extended curve is rough. Searching 47 defects again, with three times the random moves, found a state that was over 0.1 eV lower at 5 of their 154 stable charges (3%), all in oxides.", "definitions": "Q is the mass-weighted distance along the straight line from the higher charge's minimum (x = 0) to the lower's (x = 1). A charge's relaxation energy is its energy at the other's structure above its own minimum. Its phonon energy is from the cell's curvature along Q about that minimum, and its Huang–Rhys factor counts the phonons in its relaxation. A barrier on the curves is the least classical energy at which the two states meet, with the carrier at its band's edge. Tunnelling or a crossing off the line can make a real activation energy far lower, and a repulsive centre's field adds to it. Marcus's is (released − λ)²/4λ, for the mean relaxation energy λ, where the two are within twofold. A capture is inverted if it releases more than the final charge's relaxation energy. Light's energies are vertical ones, between the level and that band's edge. They're given where they lie in the gap and both charges keep the carrier on the defect, and don't show that it glows. A width is at half height, for a Gaussian. It takes one vibration along the line for all those in the cell, and so is narrower than they would give wherever soft and stiff ones both take part. A cross-section is for direct capture by many phonons alone, into one final structure, and is the coefficient over √(3kT/m), with the density-of-states mass. It leaves out capture through excited or hydrogen-like states, other vibrations, Auger capture and light, so a real one can be far larger. The carrier is taken to be in its band, though many oxides trap holes by themselves. A host's atom between the sites, with an empty site beside it, has sometimes just swung aside by about 1 Å, with its bonds whole. A small v is a vacancy.", "band_gap_eV": {"HSE06": 1.14, "DD-r²SCAN": 1.15, "HISS": 1.42, "r²SCAN": 0.77}, "level_above_valence_band_eV": {"HSE06": 0.47, "DD-r²SCAN": 0.44, "HISS": 0.76, "r²SCAN": 0.21}, "distance_between_the_minima_u½Å": {"HSE06": 0.59, "DD-r²SCAN": 0.57, "HISS": 0.58, "r²SCAN": 0.54}, "longest_move_of_an_atom_Å": {"HSE06": 0.04, "DD-r²SCAN": 0.03, "HISS": 0.04, "r²SCAN": 0.03}, "states": [{"charge": 0, "net_spin_μB": 1, "structure_in_HSE06": "One Re lies on a 4-fold site of Si, with 4 Si at 2.37 Å.", "relaxation_energy_eV": {"HSE06": 0.05, "DD-r²SCAN": 0.05, "HISS": 0.06, "r²SCAN": 0.04}, "phonon_energy_meV": {"HSE06": 36, "DD-r²SCAN": 36, "HISS": 38, "r²SCAN": 35}, "Huang_Rhys_factor": {"HSE06": 1.5, "DD-r²SCAN": 1.4, "HISS": 1.6, "r²SCAN": 1.3}}, {"charge": -1, "net_spin_μB": 0, "structure_in_HSE06": "One Re lies on a 4-fold site of Si, with 4 Si at 2.34 Å.", "relaxation_energy_eV": {"HSE06": 0.06, "DD-r²SCAN": 0.05, "HISS": 0.06, "r²SCAN": 0.05}, "phonon_energy_meV": {"HSE06": 37, "DD-r²SCAN": 37, "HISS": 39, "r²SCAN": 36}, "Huang_Rhys_factor": {"HSE06": 1.5, "DD-r²SCAN": 1.4, "HISS": 1.6, "r²SCAN": 1.3}}], "electron_capture": {"reaction": "Re_Si(0) + e⁻ → Re_Si(-1)", "centre": "neutral", "energy_released_eV": {"HSE06": 0.67, "DD-r²SCAN": 0.71, "HISS": 0.66, "r²SCAN": 0.56}, "barrier_on_the_curves_eV": {"HSE06": 1.6, "DD-r²SCAN": 1.93, "HISS": 1.45, "r²SCAN": 1.4}, "Marcus's_barrier_eV": {"HSE06": 1.68, "DD-r²SCAN": 2.03, "HISS": 1.46, "r²SCAN": 1.5}, "emitted_light_eV": {"HSE06": 0.61, "DD-r²SCAN": 0.65, "HISS": 0.6, "r²SCAN": 0.52}, "its_width_at_0_K_eV": {"HSE06": 0.11, "DD-r²SCAN": 0.1, "HISS": 0.12, "r²SCAN": 0.1}, "absorbed_light_that_frees_the_carrier_eV": {"HSE06": 0.72, "DD-r²SCAN": 0.76, "HISS": 0.72, "r²SCAN": 0.61}, "doubts_on_the_cross_section": "In HSE06 the capture releases over three times its relaxation energy, where one vibration gives far too little, and other routes usually take over.", "direct_multiphonon_cross_section_at_300_K_cm²": {"HSE06": "under 1e-24", "DD-r²SCAN": "under 1e-24", "HISS": 3.5e-24, "r²SCAN": 8.3e-24}, "in_HSE06": {"coupling_eV_per_u½Å": 0.012, "coupling_taken_at": "Re_Si(-1)", "Sommerfeld_factor_at_300_K": 1.0}}, "hole_capture": {"reaction": "Re_Si(-1) + h⁺ → Re_Si(0)", "centre": "attractive", "energy_released_eV": {"HSE06": 0.47, "DD-r²SCAN": 0.44, "HISS": 0.76, "r²SCAN": 0.21}, "barrier_rests_on_an_extended_curve_in": "HSE06, DD-r²SCAN, HISS and r²SCAN", "barrier_on_the_curves_eV": {"HSE06": 0.93, "DD-r²SCAN": 0.81, "HISS": 2.28, "r²SCAN": 0.17}, "Marcus's_barrier_eV": {"HSE06": 0.78, "DD-r²SCAN": 0.71, "HISS": 1.98, "r²SCAN": 0.15}, "emitted_light_eV": {"HSE06": 0.42, "DD-r²SCAN": 0.39, "HISS": 0.7, "r²SCAN": 0.17}, "its_width_at_0_K_eV": {"HSE06": 0.11, "DD-r²SCAN": 0.1, "HISS": 0.12, "r²SCAN": 0.09}, "absorbed_light_that_frees_the_carrier_eV": {"HSE06": 0.53, "DD-r²SCAN": 0.49, "HISS": 0.82, "r²SCAN": 0.26}, "doubts_on_the_cross_section": "In HSE06 the capture releases over three times its relaxation energy, where one vibration gives far too little, and other routes usually take over. The coupling along the line is very weak, as it is where symmetry forbids it, so other vibrations, or a band just past the edge, may carry the capture. With the coupling at Re_Si(-1) instead, HSE06 gives 4.2e-22 cm². An attractive centre often captures much faster through its hydrogen-like states.", "direct_multiphonon_cross_section_at_300_K_cm²": {"HSE06": 6.8e-24, "DD-r²SCAN": 2.4e-23, "HISS": "under 1e-24", "r²SCAN": 7.3e-20}, "in_HSE06": {"coupling_eV_per_u½Å": 0.0001, "coupling_taken_at": "Re_Si(0)", "Sommerfeld_factor_at_300_K": 6.9, "coefficient_at_300_K_cm³_per_s": 1.1e-16, "cross_section_cm²": {"150 K": 2.2e-24, "450 K": 2.5e-23}, "its_activation_energy_near_300_K_eV": 0.07}}, "agreement_between_methods": {"the_level_lies": {"in the gap's lower half": "HSE06, DD-r²SCAN and r²SCAN", "in the gap's upper half": "HISS"}, "the_lower_barrier_on_the_curves_is": {"the hole's": "HSE06, DD-r²SCAN and r²SCAN", "the electron's": "HISS"}, "the_electron's_capture_is": {"inverted": "HSE06, DD-r²SCAN, HISS and r²SCAN"}, "the_hole's_capture_is": {"inverted": "HSE06, DD-r²SCAN, HISS and r²SCAN"}, "range_of_λ_among_the_hybrids_as_percent_of_its_mean": 16}, "atoms_in_HSE06": {"orbital_that_takes_the_carrier": "By Löwdin's projections at x = 0.5 and one k-point, which can make like atoms differ, it has 71% on Re1 (mostly d), and 2% on the half of the atoms that is furthest from the defect.", "bonds_and_near_distances_that_change_most_Å_from_0_to_-1": ["Si1–Re1 2.374 → 2.340", "Si3–Re1 2.374 → 2.340", "Si2–Re1 2.374 → 2.340", "Si4–Re1 2.374 → 2.340", "Si8–Si6 2.363 → 2.355", "Si7–Si5 2.363 → 2.355"], "columns": "atom | place at x = 0, in Å from the defect's middle | move to x = 1, in Å | moments at x = 0 and 1, in μB", "nearest_atoms": ["Re1 | 0.00 0.00 0.00 | 0.00 0.00 0.00 | 0.81 0.00", "Si1 | 1.36 -1.37 -1.37 | -0.01 0.02 0.02 | 0.01 0.00", "Si2 | 1.36 1.37 1.37 | -0.01 -0.02 -0.02 | 0.01 0.00", "Si3 | -1.36 -1.37 1.37 | 0.01 0.02 -0.02 | 0.01 0.00", "Si4 | -1.36 1.37 -1.37 | 0.01 -0.02 0.02 | 0.01 0.00", "Si5 | -0.02 -2.73 -2.73 | 0.03 0.00 0.00 | 0.02 0.00", "Si6 | 0.02 2.73 -2.73 | -0.03 0.00 0.00 | 0.02 0.00", "Si7 | 1.36 -4.08 -4.08 | 0.00 -0.01 -0.01 | 0.00 0.00", "Si8 | -1.36 4.08 -4.08 | 0.00 0.01 -0.01 | 0.00 0.00"]}, "curves_in_HSE06": {"columns": "x | Q in u½Å | the cell's energy in eV above its own minimum, of Re_Si(0) | of Re_Si(-1). Brackets mark a point that the curve leaves out, as one charge's electrons are changing their state there or before it, and a dash one that wasn't obtained.", "points": ["-7.40 | -4.33 | 2.583 | 3.408", "-5.32 | -3.12 | 1.386 | 2.010", "-3.40 | -1.99 | 0.587 | 1.015", "-1.61 | -0.94 | 0.135 | 0.369", "0.00 | 0.00 | 0.000 | 0.056", "0.25 | 0.15 | 0.003 | 0.032", "0.50 | 0.29 | 0.014 | 0.014", "0.75 | 0.44 | 0.031 | 0.004", "1.00 | 0.59 | 0.055 | 0.000", "2.57 | 1.50 | 0.373 | 0.146", "4.16 | 2.43 | (0.969) | 0.614", "5.70 | 3.34 | – | 1.415", "7.28 | 4.26 | – | 2.617"]}, "host_crystal": {"primitive_cell_Å": ["0.0000 2.7221 -2.7221", "-2.7221 -2.7221 0.0000", "0.0000 2.7221 2.7221"], "supercell_matrix": [[-3, -6, -3], [-3, 0, 3], [-3, 0, -3]], "nearest_image_Å": 16.3, "means_over_directions_in_HSE06": {"optical_permittivity": 11.22, "static_permittivity": 11.2}, "masses_of_one_band_and_valley_in_HSE06": {"electron": {"density_of_states": 0.32, "harmonic_mean": 0.26}, "hole": {"density_of_states": 0.57, "harmonic_mean": 0.22}}}, "run_times": ["HSE06 relaxation and search for lower electronic states in our DFT code, 3 runs (216 atoms): 26 to 48 s each on one H200.", "HSE06 in our DFT code: both charges' relaxations, the points of both curves, and the searches for lower electronic states (216 atoms): 359 s on one H200.", "HSE06 relaxation of the perfect supercell, and band edges in the primitive cell, in our DFT code (216 atoms): 14 s on one H100.", "HSE06 electron–phonon couplings with the band edges in our DFT code (216 atoms): 306 s on one H200.", "DD-r²SCAN in our DFT code: both charges' relaxations, the points of both curves, and the searches for lower electronic states (216 atoms): 653 s on one H200.", "DD-r²SCAN relaxation of the perfect supercell, and band edges in the primitive cell, in our DFT code (216 atoms): 18 s on one H100.", "HISS in our DFT code: both charges' relaxations, the points of both curves, and the searches for lower electronic states (216 atoms): 430 s on one H200.", "HISS relaxation of the perfect supercell, and band edges in the primitive cell, in our DFT code (216 atoms): 37 s on one H200.", "r²SCAN in our DFT code: both charges' relaxations, the points of both curves, and the searches for lower electronic states (216 atoms): 2,753 s on 32 vCPUs (AMD EPYC).", "r²SCAN relaxation of the perfect supercell, and band edges in the primitive cell, in our DFT code (216 atoms): 38 s on 32 vCPUs (AMD EPYC)."]}